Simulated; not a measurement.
{"formula": "Ba2MgSi2O7", "space_group": "C2/c", "property": "point defect", "of": {"defect": "La on Ba's site"}, "method": {"name": "r²SCAN supercell at one k-point, searched from several starting structures in PBEsol, relaxed in VASP, given its energies by single points in our DFT code, corrected for its size, and set against HSE06's band edges", "program": "VASP 6.6.1 for the supercells' structures, with our DFT code for their energies, our DFT code for the band edges and the permittivity, and pydefect 0.10.1 for the correction", "known_error": "Twenty donors' levels were 0.15 eV from measured ones on average, but the seven deeper than 0.1 eV were 0.4 off and the worst 1.4; formation energies were 0.5 eV off for Schottky and Frenkel pairs, nearly all in halides, and a like calculation of neutral oxygen vacancies was 0.8 eV off. All those tests but the oxygen vacancies' had VASP's energies for the supercells, and not our DFT code's. The cells weren't relaxed again in our DFT code, which would usually change the energies only slightly."}, "notes": ["Charges from +1 to −1 were calculated, in a supercell of 72 atoms whose images lie 9.6 Å apart. There, at one mean-value k-point, away from Γ, VASP relaxed eleven defect structures with PBEsol, and then, with r²SCAN, the best at each charge that the defect held. A relaxation stops, often at its first step in the second functional, once it is predicted to gain under 4 meV more in the first or 8 meV in the second, and that gain is counted. One that runs out of steps may have up to 50 meV left. The size correction (after Kumagai and Oba) uses a static permittivity of 7.3 to 9.7 by axis.", "The remaining notes are on the crystal's structure and ground state.", "The gap in r²SCAN is typically 20 to 30% too narrow, by our tests."], "caution": "Some of these results are doubtful; see the notes after them.", "values": {"host_band_gap_eV": 6.25, "stable_charges": [1, 0], "further_charges_may_be_stable": true, "transition_levels": [{"charges": "+1/0", "above_valence_band_eV": null, "below_conduction_band_eV": null}], "formation_energy_with_fermi_level_at_valence_band_top_eV": {"+1": -3.69, "0": null}, "formation_energy_with_fermi_level_in_mid_gap_eV": -0.57, "growth_for_these_energies": {"favours_the_defect": "most", "chemical_potentials_from_elements_at_0_K_eV": {"La": -2.43, "Ba": -1.85}, "in_equilibrium_with": ["elemental Si", "solid Mg₂SiO₄ from the Materials Project", "solid MgO from the Materials Project", "solid BaLa₄Si₃O₁₃ (structure by analogy)"]}, "unpaired_electrons": {"+1": 0, "0": 1}}, "structure": {"cell": {"a": 8.429, "b": 10.739, "c": 8.463, "beta": 110.77}, "sites": [["Ba", "8f", 0.2264, 0.0437, 0.4742], ["Mg", "4e", 0, 0.7417, 0.25], ["Si", "8f", 0.1145, 0.2835, 0.1367], ["O", "4e", 0, 0.3343, 0.25], ["O", "8f", 0.0291, 0.3523, 0.9551], ["O", "8f", 0.1105, 0.1337, 0.132], ["O", "8f", 0.1983, 0.1567, 0.7673]], "relaxed_in": "r²SCAN", "starting_structure": "a calculated one from the Materials Project"}, "ground_state": {"method": "r²SCAN", "program": "our DFT code", "energy_above_hull_meV_per_atom": 0, "magnetic_order": "none"}, "notes_on_the_results": {"notes": ["Aligned by the mean electrostatic potential, HSE06's valence-band top lies 0.81 eV below r²SCAN's, and its conduction-band bottom 0.25 eV above r²SCAN's, whose gap is 5.19 eV with the supercell's settings. Unless it is said below, a deep level stays put while those edges move, so its depth changes by that edge's shift.", "The formation energies and levels are from single points in our DFT code with r²SCAN, at the same k-point, on the structures that VASP relaxed: the perfect cell's and the defect's at charges of +1, 0 and −1, and also as the trapped electron distorts it. The elements' energies are our DFT code's too, as the chemical potentials are. The structures, the spins, the orbitals that decide which states count and the relaxation that follows a capture are VASP's. So are r²SCAN's own gap and band edges above.", "It isn't known whether the defect can turn negative.", "At a charge of +1, it has 8 O at 2.47 to 2.86 Å, where Ba had 8 O at 2.70 to 2.94 Å. At a charge of 0 the defect has the localised electron. 99% of its orbital is on one La. The La's 8 bonds to O, of 2.47 to 2.86 Å, lengthen by between 0.06 and 0.24 Å.", "The following capture's numbers are only for information, and aren't settled, since the energy of one of its two charges isn't. At a charge of 0 the defect can capture a hole from the valence-band top, which frees 4.15 eV. The atoms then move, by 3.0 amu^½ Å in mass-weighted distance, and give 1.22 eV to phonons, so the emission peaks at 2.94 eV. Of that relaxation, 0.43 eV is the correction for the cell's size, mostly for the ions' polarisation beyond it. The motion and its forces are only those within the cell. By the forces that set off that motion, the phonons' mean energy is 56 meV, and so the Huang–Rhys factor is 22. That makes the band 0.61 eV wide at half its height in the cold, and 0.69 eV at 300 K. The two states' parabolas cross 1.8 eV up, which is the classical barrier to capture without light. Any error in HSE06's gap passes into these energies.", "Where La has a partly filled d or f shell, its levels are less sure, since r²SCAN misplaces such a shell. At a charge of −1 the extra electrons spread widely from each of the search's usual starting structures that settled in PBEsol, whose conduction band lies too low. So four distorted starting structures were relaxed again at a k-point where that band lies 0.29 eV higher. The lowest structure that kept those electrons localised was relaxed in r²SCAN at the usual k-point, and kept them there too.", "At a charge of 0 the electron settles on La, whose empty 4f levels r²SCAN puts too low, so that charge's energy and levels aren't settled.", "These numbers aren't settled, and are only for information. With the Fermi level at the valence-band top, the formation energy came out at 0.46 eV at a charge of 0. A localised carrier's energy is from an orbital of the distorted cell without it, and moves with its band edge from r²SCAN to HSE06. Counted from the valence-band top, the runs put the level (+1/0) at 4.16 eV.", "With the Fermi level at the valence-band top, the formation energy is 8.46 eV at a charge of −1. By these runs that charge is never stable, and in a larger cell the defect may not keep it.", "O₂ is taken as no richer than at 1000 K and 1 bar, and all else is at 0 K. With the Fermi level less than 3.69 eV above the valence-band top its energy is below zero, so it would form until it had pushed the Fermi level back.", "Only the nearest neighbours are listed, so longer bonds may be left out. HSE06 often makes so wide a gap too narrow, by a few tenths of an eV or, in the widest, by over 2 eV, so levels may lie further from one edge or both than is given, and one just inside the true gap may be missed. The edges' error also passes into the formation energies of charged states, and of those with a shallow or localised carrier.", "Another form of this crystal is 1 meV per atom lower, so this one may be unstable to a distortion that this supercell can't hold.", "Since r²SCAN puts La's 4f levels too low, the charge of 0 may not be stable at all."]}, "run_times": {"this_property": ["Our DFT code, r²SCAN single point (24 atoms, 30 k-points): 12 s on 4 vCPUs (AMD EPYC).", "Our DFT code, HSE06 single point with band energies (24 atoms, 18 k-points, bands at 1 k-point): 72 s on 16 vCPUs (AMD EPYC).", "Our DFT code, r²SCAN single point with band energies (24 atoms, 63 k-points, bands at 4 k-points): 9 s on 16 vCPUs (AMD EPYC).", "Our DFT code, r²SCAN DFPT Γ-point phonons, permittivity and Born charges with their ground state (24 atoms, 30 k-points, further k-points of its own for the field's response): 49 s on 16 vCPUs (AMD EPYC).", "pydefect, finite-size charge corrections, 18 runs: 2 to 3 s each on 4 vCPUs (AMD EPYC), summing to 41 s.", "Our DFT code, r²SCAN single point, 5 runs (72 atoms, 1 k-point): from 26 s (charged cell) to 52 s (spin-polarised) on 4 vCPUs (Intel Xeon), summing to 3.1 min.", "Our DFT code, r²SCAN single point with band energies (24 atoms, 63 k-points, bands at 13 k-points): 37 s on 4 vCPUs (Intel Xeon).", "Its runs, timed or not, include those on the perfect crystal, and any on an element, but not those behind its hull of competing phases."]}}